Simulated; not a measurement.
{"formula": "Mn5Ga3Ge2", "space_group": "Cmcm", "property": "magnetic moments under pressure", "method": {"name": "r²SCAN, from cells of slightly less and more volume with the shape and atoms relaxed, at 0 K", "program": "dft", "known_error": "In our tests of r²SCAN on three strongly magnetic metals, the net moment's fall with pressure was within 12% of the measured one in two of them, but three times too small in YFe₂, and in 29 crystals whose d ln m/d ln V was 1 or more, another meta-GGA found no magnetic order in half, and typically differed by a factor of two in the rest."}, "notes": ["r²SCAN can give V, Cr or Mn moments that are too large, or that the real metal lacks, and may then make it far too soft. In one test, on ten metals in which a third or more of the atoms were of those elements and had at least 1 μB, three bulk moduli were 24 to 43% below the measured ones, and the rest within 18%.", "The remaining notes are on the crystal's structure and ground state.", "r²SCAN can give a metal moments that are too large, or that the real one lacks, and can choose the wrong order.", "r²SCAN's large moments on Mn made several metals' volumes over 5% too large in our tests."], "caution": "The crystal's structure or ground state is in some doubt; see the notes after the results.", "values": {"log_moment_slope_with_log_volume": 1.23, "hydrostatic_bulk_modulus_GPa": 64.3}, "structure": {"cell": {"a": 4.117, "b": 12.739, "c": 11.651}, "sites": [["Mn", "4c", 0, 0.3408, 0.25], ["Mn", "8f", 0, 0.1576, 0.1346], ["Mn", "8f", 0, 0.4805, 0.6287], ["Ga", "4a", 0, 0, 0], ["Ga", "8f", 0, 0.3274, 0.0193], ["Ge", "4c", 0, 0.7086, 0.25], ["Ge", "4c", 0, 0.9658, 0.25]], "relaxed_in": "r²SCAN", "starting_structure": "a calculated one from the Open Quantum Materials Database"}, "ground_state": {"method": "r²SCAN", "program": "dft", "energy_above_hull_meV_per_atom": 86, "magnetic_order": "antiferromagnetic", "kind_of_order_is_decided_in_this_method": false}, "notes_on_the_results": {"notes": ["With 2% less and more volume (steps of 0.02 in ln V), and the shape and atoms relaxed, in the same magnetic order, the pressure changes by +1.29 and −1.28 GPa, which is a bulk modulus of 64.3 GPa. Each 1% of volume changes a by 0.25%, b by 0.37% and c by 0.38%.", "The integral of the spin density's size, which is 1.85 μB per atom, changes by −2.67% when squeezed and by +2.26% when stretched, so d ln m/d ln V is 1.23.", "The remaining notes are on the crystal's structure and ground state.", "The magnetic order is undecided, since the lowest states are too close to rank with confidence."]}, "run_times": {"this_property": ["r²SCAN relaxation in a fixed cell, 8 runs (40 atoms, 144 k-points, spin-polarised): from 61 s (2 steps) to 5.2 min (4 steps) on 16 vCPUs, summing to 17 min."]}}